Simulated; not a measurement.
{"material": "amorphous Al₀.₈Sr₀.₂O₁.₀₂N₀.₂₅ on InP", "family": "amorphous insulators on silicon, germanium and other cubic channels", "design": {"channel": "InP", "host": "Al", "guest": "Sr", "share": 0.2, "nitrogen": 0.2}, "what": "one periodic stack of amorphous Al₀.₈Sr₀.₂O₁.₀₂N₀.₂₅ and InP(001), with two interfaces", "formula": "Al60In48Sr15N22O84P40", "method": "A stack is periodic, with two abrupt interfaces on InP(001), and has no native oxide, interlayer, hydrogen or fixed charge. Both of the channel's faces end in In. The insulator has just enough extra anions to take the electrons of the faces' cut bonds. The insulator was melted and quenched between the faces by the learned potential PET-MAD, with every mass set to 25 u, under restraints that keep the channel whole, its back bonds free of anions, the anions apart and the film unpolarised. Then r²SCAN relaxed it for up to about eight steps at one k-point, with the channel's inner planes held, and lined up the two sides by the potentials at their atoms. The insulator's edges are medians over 6 cells of the glass alone, which PET-MAD quenched and r²SCAN relaxed. They are from PBE0 with 1/ε∞ of exact exchange, in one snapshot of PET-MAD's zero-point and 300 K vibrations. The channel's edges are HSE06's at r²SCAN's lattice, with the valence edge raised as spin–orbit coupling raises r²SCAN's. The code is our DFT code, but for the channel's lattice and spin–orbit shift and the glass's ε∞, which are VASP's.", "check_against_measurements": {"summary": "This method failed its check, against internal photoemission from one group on 12 channels and photoemission from seven groups on silicon. Between channels, a change in the insulator's conduction edge over the channel's valence edge was 0.68 eV off (root mean square), where 0.5 was allowed and predicting no change gives 0.70. A change of insulator was 0.69 eV off for electrons, against 0.64, and 0.87 for holes, against 0.92. Without silica, both were about twice as far off as predicting no change. Against internal photoemission, the conduction edges of insulators other than silica lay 0.5 eV too low on silicon, on average, and 0.5 eV too high on germanium. Barriers for holes were 0.7 eV too high on average, and Al₂O₃'s and HfO₂'s on silicon 0.9 to 2.3 eV too high. Nine of the alloy channels weren't compared, SiGe among them. The channel's gap, which the barrier for electrons subtracts, is unchecked, as are the density, the permittivity and the bonds.", "properties": {}}, "caveats": ["The potential feels no long-range field, and it sets where the ions near the interface end up, and so the interface's dipole. Melting eight pairs again in r²SCAN moved their mean barriers by up to 0.7 eV, and the standard errors leave that out.", "A stack has a gap if r²SCAN gives it over 0.3 eV at its one k-point. The others are averaged in, and the mean is unsound if they are the majority.", "By our own rule, a cell is partly crystallised if its cations' strongest Bragg peak is over half a perfect crystal's. Glassy ones have 0.15 to 0.4 of it, and some lie between.", "The hybrid's gaps of these glasses can miss those of real films by about 2 eV either way. Silica's is 9.9 eV against a measured 8.9 (Afanas'ev and Stesmans, 2000)."], "against_photoemission": "This very pair wasn't compared. In the check's Al₂O₃ on InP, the insulator's conduction edge over the channel's valence edge is within 0.1 eV of one group's measured value, and the barrier for holes is 1.08 eV above what follows from that group's gap of the insulator. Nitrogen moves the valence edge, and this design may miss by another amount.", "this_stack": {"electron_barrier_ev": 3.164, "hole_barrier_ev": 0.997, "r2scan_gap_at_one_k_point_ev": 0.009}, "mean_of_all_stacks": {"electron_barrier_ev": 2.385, "hole_barrier_ev": 1.777, "percent_with_a_gap": 80.0}, "partly_crystallised": false, "strongest_bragg_peak_of_the_cations": 0.173, "mean_atom_of_the_channel_faces": {"bonds_to_insulator_anions": 2.0, "bonds_to_insulator_cations": 0.5, "bonds_along_the_face": 0.0, "share_with_under_four_bonds": 0.062}, "largest_force_left_ev_angstrom": 0.158, "quench_ps": 13.8, "structure_from_learned_potential": {"lattice_angstrom": [[11.81, 0.0, 0.0], [0.0, 11.81, 0.0], [0.0, 0.0, 34.589]], "sites_fractional": [["In", 0.0069, 0.0014, 0.423], ["In", 0.2805, 0.3314, 0.4355], ["In", 0.9399, 0.5049, 0.4454], ["In", 0.317, 0.7569, 0.433], ["In", 0.4985, 0.0289, 0.4192], ["In", 0.7554, 0.2382, 0.4137], ["In", 0.5376, 0.5126, 0.4233], ["In", 0.7729, 0.7982, 0.4214], ["P", 0.119, 0.4075, 0.3924], ["P", 0.3575, 0.1565, 0.3877], ["P", 0.1508, 0.8689, 0.3909], ["P", 0.3925, 0.6215, 0.3825], ["P", 0.6327, 0.3777, 0.3791], ["P", 0.8978, 0.1282, 0.3775], ["P", 0.6214, 0.8864, 0.3803], ["P", 0.8746, 0.6328, 0.3879], ["In", 0.0206, 0.2688, 0.342], ["In", 0.2521, 0.0047, 0.3437], ["In", 0.0127, 0.7552, 0.3446], ["In", 0.2498, 0.505, 0.3426], ["In", 0.4955, 0.2495, 0.3404], ["In", 0.7545, 0.0046, 0.3397], ["In", 0.5054, 0.7536, 0.3396], ["In", 0.7596, 0.51, 0.3397], ["P", 0.125, 0.125, 0.2988], ["P", 0.375, 0.375, 0.2988], ["P", 0.125, 0.625, 0.2988], ["P", 0.375, 0.875, 0.2988], ["P", 0.625, 0.125, 0.2988], ["P", 0.875, 0.375, 0.2988], ["P", 0.625, 0.625, 0.2988], ["P", 0.875, 0.875, 0.2988], ["In", 0.0, 0.0, 0.2561], ["In", 0.25, 0.25, 0.2561], ["In", 0.0, 0.5, 0.2561], ["In", 0.25, 0.75, 0.2561], ["In", 0.5, 0.0, 0.2561], ["In", 0.75, 0.25, 0.2561], ["In", 0.5, 0.5, 0.2561], ["In", 0.75, 0.75, 0.2561], ["P", 0.125, 0.375, 0.2134], ["P", 0.375, 0.125, 0.2134], ["P", 0.125, 0.875, 0.2134], ["P", 0.375, 0.625, 0.2134], ["P", 0.625, 0.375, 0.2134], ["P", 0.875, 0.125, 0.2134], ["P", 0.625, 0.875, 0.2134], ["P", 0.875, 0.625, 0.2134], ["In", 0.0, 0.25, 0.1707], ["In", 0.25, 0.0, 0.1707], ["In", 0.0, 0.75, 0.1707], ["In", 0.25, 0.5, 0.1707], ["In", 0.5, 0.25, 0.1707], ["In", 0.75, 0.0, 0.1707], ["In", 0.5, 0.75, 0.1707], ["In", 0.75, 0.5, 0.1707], ["P", 0.125, 0.125, 0.128], ["P", 0.375, 0.375, 0.128], ["P", 0.125, 0.625, 0.128], ["P", 0.375, 0.875, 0.128], ["P", 0.625, 0.125, 0.128], ["P", 0.875, 0.375, 0.128], ["P", 0.625, 0.625, 0.128], ["P", 0.875, 0.875, 0.128], ["In", 0.0004, 0.9999, 0.0864], ["In", 0.2528, 0.2477, 0.0893], ["In", 0.9949, 0.5055, 0.0874], ["In", 0.2542, 0.7466, 0.0863], ["In", 0.5089, 0.9966, 0.086], ["In", 0.7471, 0.2501, 0.0861], ["In", 0.4999, 0.5037, 0.084], ["In", 0.7425, 0.7534, 0.0846], ["P", 0.1219, 0.3697, 0.0516], ["P", 0.3861, 0.1357, 0.0465], ["P", 0.1252, 0.8688, 0.0455], ["P", 0.3838, 0.6388, 0.0384], ["P", 0.6199, 0.3693, 0.0394], ["P", 0.8749, 0.1273, 0.0446], ["P", 0.6252, 0.8797, 0.0382], ["P", 0.8735, 0.629, 0.0419], ["In", 0.9927, 0.2625, 0.0058], ["In", 0.2497, 0.0108, 0.0122], ["In", 0.0036, 0.7491, 0.9984], ["In", 0.2371, 0.5054, 0.0125], ["In", 0.4795, 0.2583, 0.9937], ["In", 0.7887, 0.9749, 0.0007], ["In", 0.4641, 0.8062, 0.9914], ["In", 0.7671, 0.4859, 0.0023], ["O", 0.4882, 0.8046, 0.5919], ["O", 0.1631, 0.2986, 0.4821], ["Al", 0.326, 0.9458, 0.8521], ["O", 0.3939, 0.1177, 0.7013], ["O", 0.509, 0.4111, 0.7859], ["Al", 0.4789, 0.3972, 0.6584], ["Al", 0.5162, 0.472, 0.7298], ["Al", 0.8242, 0.0291, 0.7001], ["Al", 0.2147, 0.8565, 0.6636], ["N", 0.5255, 0.0328, 0.9171], ["O", 0.859, 0.7281, 0.5464], ["O", 0.7091, 0.2825, 0.4732], ["Al", 0.6467, 0.565, 0.8489], ["O", 0.6139, 0.6157, 0.6082], ["O", 0.1124, 0.9335, 0.9267], ["O", 0.0145, 0.2173, 0.5396], ["O", 0.8817, 0.5368, 0.7452], ["O", 0.5171, 0.5245, 0.9084], ["O", 0.6013, 0.8509, 0.8682], ["Al", 0.2898, 0.0227, 0.7067], ["N", 0.5351, 0.2512, 0.6504], ["N", 0.1607, 0.825, 0.6155], ["N", 0.5437, 0.758, 0.9422], ["Al", 0.9601, 0.3095, 0.648], ["Al", 0.1727, 0.118, 0.8641], ["Al", 0.3292, 0.4968, 0.5862], ["O", 0.5602, 0.7755, 0.6663], ["Sr", 0.3615, 0.6326, 0.8791], ["Al", 0.6175, 0.6343, 0.9251], ["O", 0.9864, 0.8831, 0.8051], ["O", 0.6772, 0.4861, 0.7357], ["N", 0.3814, 0.3838, 0.4876], ["Al", 0.412, 0.5482, 0.4986], ["Al", 0.0378, 0.0319, 0.9564], ["O", 0.1758, 0.9618, 0.8452], ["N", 0.2338, 0.3881, 0.5651], ["O", 0.7313, 0.8161, 0.6091], ["Al", 0.0783, 0.4646, 0.9524], ["Al", 0.617, 0.6384, 0.659], ["O", 0.9688, 0.3251, 0.7742], ["N", 0.9992, 0.4041, 0.6051], ["Al", 0.4975, 0.9002, 0.6887], ["Al", 0.5168, 0.6648, 0.5724], ["O", 0.8219, 0.5577, 0.5868], ["Al", 0.5972, 0.8571, 0.6235], ["O", 0.8972, 0.8909, 0.4473], ["O", 0.5448, 0.5226, 0.6772], ["O", 0.361, 0.8603, 0.8934], ["Al", 0.6219, 0.1255, 0.6484], ["Al", 0.6273, 0.1391, 0.9269], ["O", 0.1349, 0.2152, 0.9053], ["O", 0.4315, 0.4228, 0.6122], ["O", 0.1873, 0.7214, 0.6839], ["N", 0.8609, 0.4148, 0.668], ["Sr", 0.2487, 0.5144, 0.6993], ["N", 0.5177, 0.9058, 0.7396], ["Al", 0.843, 0.0743, 0.6143], ["O", 0.7171, 0.717, 0.7605], ["O", 0.2082, 0.3849, 0.963], ["Al", 0.9658, 0.8543, 0.9179], ["Al", 0.258, 0.3274, 0.5199], ["Sr", 0.8973, 0.5157, 0.8717], ["Sr", 0.6495, 0.3857, 0.5922], ["N", 0.4225, 0.9041, 0.8154], ["N", 0.0448, 0.4808, 0.822], ["Al", 0.1806, 0.9578, 0.5915], ["O", 0.9906, 0.6362, 0.6409], ["O", 0.3283, 0.1952, 0.5296], ["O", 0.8938, 0.0895, 0.739], ["O", 0.3074, 0.5308, 0.8209], ["Sr", 0.8757, 0.7963, 0.664], ["O", 0.9297, 0.3343, 0.4713], ["N", 0.3356, 0.9378, 0.9656], ["O", 0.4988, 0.1395, 0.4773], ["O", 0.1299, 0.1343, 0.9801], ["O", 0.6844, 0.4029, 0.8755], ["Al", 0.4385, 0.541, 0.7972], ["Al", 0.3819, 0.0608, 0.9288], ["O", 0.0472, 0.5601, 0.544], ["N", 0.9128, 0.0068, 0.6561], ["O", 0.678, 0.2429, 0.8146], ["Al", 0.9033, 0.5877, 0.541], ["O", 0.3064, 0.646, 0.4791], ["O", 0.0797, 0.5284, 0.9075], ["O", 0.5847, 0.2791, 0.9423], ["Sr", 0.3208, 0.7736, 0.7548], ["N", 0.9674, 0.3537, 0.9546], ["Sr", 0.5386, 0.8688, 0.5029], ["Al", 0.5463, 0.8049, 0.8231], ["Al", 0.1165, 0.4764, 0.5818], ["O", 0.4253, 0.5872, 0.7483], ["O", 0.6816, 0.5138, 0.9529], ["O", 0.6683, 0.0911, 0.4319], ["O", 0.3431, 0.8745, 0.5333], ["Al", 0.2095, 0.2412, 0.949], ["O", 0.4735, 0.1357, 0.7934], ["Al", 0.0018, 0.4727, 0.7691], ["O", 0.0936, 0.5756, 0.9877], ["O", 0.9697, 0.7171, 0.9404], ["Al", 0.9091, 0.5173, 0.6284], ["Al", 0.9306, 0.3023, 0.5726], ["Sr", 0.2191, 0.7101, 0.5434], ["O", 0.5623, 0.2415, 0.5459], ["O", 0.0512, 0.2216, 0.6731], ["N", 0.5253, 0.6431, 0.8276], ["O", 0.3464, 0.894, 0.6846], ["N", 0.9111, 0.2996, 0.8643], ["Al", 0.626, 0.1061, 0.5572], ["O", 0.7606, 0.9003, 0.7134], ["Al", 0.1326, 0.6803, 0.6349], ["O", 0.5588, 0.9828, 0.6494], ["O", 0.7083, 0.7708, 0.4755], ["N", 0.9396, 0.92, 0.9739], ["Sr", 0.056, 0.053, 0.7728], ["Al", 0.4561, 0.2474, 0.5092], ["N", 0.4097, 0.3757, 0.7052], ["O", 0.7583, 0.6284, 0.6732], ["Sr", 0.7975, 0.2629, 0.7354], ["Al", 0.4089, 0.9252, 0.5745], ["Al", 0.2487, 0.8596, 0.9294], ["Al", 0.0322, 0.2327, 0.4875], ["Al", 0.095, 0.8303, 0.8319], ["Al", 0.1686, 0.5654, 0.8058], ["O", 0.6373, 0.6876, 0.5414], ["O", 0.3503, 0.1926, 0.9532], ["O", 0.6959, 0.1078, 0.6027], ["N", 0.8199, 0.5328, 0.4954], ["O", 0.2186, 0.7166, 0.9281], ["Al", 0.7575, 0.2808, 0.8552], ["O", 0.8961, 0.0261, 0.5697], ["O", 0.1578, 0.9956, 0.6831], ["N", 0.2119, 0.5692, 0.6119], ["N", 0.5549, 0.5724, 0.4771], ["Al", 0.4788, 0.2361, 0.703], ["O", 0.1338, 0.5369, 0.7553], ["O", 0.1077, 0.195, 0.828], ["Al", 0.0495, 0.0802, 0.6576], ["Al", 0.5219, 0.876, 0.9083], ["O", 0.318, 0.006, 0.602], ["Al", 0.6119, 0.4149, 0.9195], ["Sr", 0.8553, 0.9068, 0.5151], ["O", 0.7153, 0.6387, 0.8871], ["Sr", 0.6039, 0.0486, 0.8376], ["O", 0.181, 0.7189, 0.8149], ["O", 0.7298, 0.1302, 0.6817], ["O", 0.0345, 0.7717, 0.8763], ["Al", 0.5529, 0.264, 0.785], ["Al", 0.7965, 0.5113, 0.7011], ["O", 0.1031, 0.0827, 0.6083], ["Al", 0.687, 0.6341, 0.4947], ["O", 0.0508, 0.0955, 0.4708], ["Sr", 0.2602, 0.026, 0.4943], ["Al", 0.0872, 0.6725, 0.9118], ["Sr", 0.3409, 0.2154, 0.6027], ["O", 0.3096, 0.0778, 0.8829], ["Al", 0.804, 0.3723, 0.4985], ["Al", 0.4315, 0.0024, 0.7719], ["O", 0.589, 0.2473, 0.7369], ["Al", 0.6661, 0.8539, 0.7492], ["O", 0.7351, 0.0729, 0.9542], ["O", 0.8592, 0.9275, 0.8928], ["O", 0.2815, 0.9929, 0.756], ["O", 0.9496, 0.1212, 0.9275], ["Al", 0.0185, 0.3209, 0.823], ["Al", 0.6491, 0.1446, 0.4787], ["Al", 0.7495, 0.5794, 0.7686], ["O", 0.1225, 0.9795, 0.5441], ["O", 0.6613, 0.8886, 0.8001], ["O", 0.5261, 0.0016, 0.5607], ["O", 0.6998, 0.0591, 0.5155], ["N", 0.4058, 0.585, 0.5507], ["Al", 0.029, 0.0817, 0.5627], ["O", 0.8924, 0.2171, 0.6126], ["O", 0.4017, 0.9059, 0.4509], ["Al", 0.9816, 0.2608, 0.9093], ["O", 0.8095, 0.3394, 0.5471], ["Al", 0.7453, 0.6931, 0.5798], ["Al", 0.8237, 0.0567, 0.9122], ["O", 0.7285, 0.1547, 0.8875], ["O", 0.7635, 0.5528, 0.8177], ["Sr", 0.818, 0.8007, 0.8303]]}, "structure_after_r2scan": {"lattice_angstrom": [[11.81, 0.0, 0.0], [0.0, 11.81, 0.0], [0.0, 0.0, 34.589]], "sites_fractional": [["In", 0.9989, 0.9857, 0.4222], ["In", 0.2699, 0.3137, 0.4364], ["In", 0.9356, 0.4834, 0.4448], ["In", 0.3063, 0.7379, 0.4322], ["In", 0.4883, 0.0164, 0.4194], ["In", 0.7509, 0.2256, 0.4142], ["In", 0.5313, 0.4989, 0.4218], ["In", 0.7661, 0.782, 0.421], ["P", 0.1155, 0.4003, 0.3929], ["P", 0.3526, 0.1486, 0.3865], ["P", 0.146, 0.8583, 0.3898], ["P", 0.3903, 0.6122, 0.3808], ["P", 0.6336, 0.3681, 0.3784], ["P", 0.895, 0.1199, 0.3775], ["P", 0.6174, 0.879, 0.3805], ["P", 0.8741, 0.6208, 0.3879], ["In", 0.0159, 0.2639, 0.3427], ["In", 0.2477, 0.9993, 0.3439], ["In", 0.0069, 0.7491, 0.3447], ["In", 0.2449, 0.4998, 0.3426], ["In", 0.4923, 0.245, 0.3407], ["In", 0.7498, 1.0, 0.3404], ["In", 0.5016, 0.7492, 0.3395], ["In", 0.7558, 0.5058, 0.34], ["P", 0.125, 0.125, 0.2988], ["P", 0.375, 0.375, 0.2988], ["P", 0.125, 0.625, 0.2988], ["P", 0.375, 0.875, 0.2988], ["P", 0.625, 0.125, 0.2988], ["P", 0.875, 0.375, 0.2988], ["P", 0.625, 0.625, 0.2988], ["P", 0.875, 0.875, 0.2988], ["In", 0.0, 0.0, 0.2561], ["In", 0.25, 0.25, 0.2561], ["In", 0.0, 0.5, 0.2561], ["In", 0.25, 0.75, 0.2561], ["In", 0.5, 0.0, 0.2561], ["In", 0.75, 0.25, 0.2561], ["In", 0.5, 0.5, 0.2561], ["In", 0.75, 0.75, 0.2561], ["P", 0.125, 0.375, 0.2134], ["P", 0.375, 0.125, 0.2134], ["P", 0.125, 0.875, 0.2134], ["P", 0.375, 0.625, 0.2134], ["P", 0.625, 0.375, 0.2134], ["P", 0.875, 0.125, 0.2134], ["P", 0.625, 0.875, 0.2134], ["P", 0.875, 0.625, 0.2134], ["In", 0.0, 0.25, 0.1707], ["In", 0.25, 0.0, 0.1707], ["In", 0.0, 0.75, 0.1707], ["In", 0.25, 0.5, 0.1707], ["In", 0.5, 0.25, 0.1707], ["In", 0.75, 0.0, 0.1707], ["In", 0.5, 0.75, 0.1707], ["In", 0.75, 0.5, 0.1707], ["P", 0.125, 0.125, 0.128], ["P", 0.375, 0.375, 0.128], ["P", 0.125, 0.625, 0.128], ["P", 0.375, 0.875, 0.128], ["P", 0.625, 0.125, 0.128], ["P", 0.875, 0.375, 0.128], ["P", 0.625, 0.625, 0.128], ["P", 0.875, 0.875, 0.128], ["In", 0.9997, 0.0002, 0.0857], ["In", 0.2537, 0.2459, 0.0879], ["In", 0.996, 0.5037, 0.0862], ["In", 0.2524, 0.7471, 0.0853], ["In", 0.5042, 0.0002, 0.0848], ["In", 0.7449, 0.2523, 0.0856], ["In", 0.5016, 0.5021, 0.0825], ["In", 0.7403, 0.7532, 0.0841], ["P", 0.1176, 0.3643, 0.0495], ["P", 0.3837, 0.1366, 0.0433], ["P", 0.1211, 0.8676, 0.0439], ["P", 0.3761, 0.6336, 0.0371], ["P", 0.615, 0.3629, 0.0386], ["P", 0.8688, 0.124, 0.0442], ["P", 0.6152, 0.874, 0.038], ["P", 0.8674, 0.624, 0.0415], ["In", 0.9856, 0.2568, 0.0038], ["In", 0.2461, 0.0109, 0.0097], ["In", 0.9915, 0.7485, 0.9988], ["In", 0.2346, 0.4948, 0.0078], ["In", 0.4421, 0.2858, 0.9886], ["In", 0.7754, 0.9729, 0.001], ["In", 0.4526, 0.797, 0.9901], ["In", 0.7542, 0.4836, 0.0015], ["O", 0.4748, 0.776, 0.5906], ["O", 0.1508, 0.283, 0.4818], ["Al", 0.308, 0.9258, 0.8498], ["O", 0.3463, 0.1123, 0.6859], ["O", 0.488, 0.3839, 0.7826], ["Al", 0.4657, 0.3736, 0.657], ["Al", 0.4988, 0.4468, 0.7284], ["Al", 0.8089, 0.001, 0.6993], ["Al", 0.1985, 0.8273, 0.6629], ["N", 0.5096, 0.0188, 0.9121], ["O", 0.8442, 0.6977, 0.5453], ["O", 0.697, 0.2647, 0.4721], ["Al", 0.6297, 0.5456, 0.8476], ["O", 0.6013, 0.589, 0.6074], ["O", 0.0965, 0.9235, 0.9258], ["O", 0.0021, 0.1896, 0.5387], ["O", 0.8614, 0.5237, 0.7435], ["O", 0.5012, 0.5134, 0.9079], ["O", 0.5831, 0.8298, 0.866], ["Al", 0.2733, 0.0, 0.7031], ["N", 0.5252, 0.2269, 0.6493], ["N", 0.147, 0.7958, 0.6141], ["N", 0.5328, 0.7483, 0.941], ["Al", 0.9454, 0.2801, 0.6476], ["Al", 0.1533, 0.0999, 0.8614], ["Al", 0.3178, 0.4675, 0.5852], ["O", 0.5466, 0.7481, 0.665], ["Sr", 0.3398, 0.6132, 0.8775], ["Al", 0.6023, 0.6224, 0.9237], ["O", 0.9641, 0.8592, 0.8041], ["O", 0.6621, 0.4506, 0.7342], ["N", 0.3721, 0.3592, 0.4871], ["Al", 0.4012, 0.5229, 0.4974], ["Al", 0.0225, 0.0236, 0.9555], ["O", 0.157, 0.9419, 0.8421], ["N", 0.2203, 0.3592, 0.5655], ["O", 0.7187, 0.7881, 0.6083], ["Al", 0.0654, 0.4533, 0.9499], ["Al", 0.6047, 0.6113, 0.6585], ["O", 0.9434, 0.3084, 0.7722], ["N", 0.9866, 0.3759, 0.605], ["Al", 0.4813, 0.8717, 0.6866], ["Al", 0.5041, 0.6356, 0.5718], ["O", 0.8092, 0.5279, 0.5861], ["Al", 0.5839, 0.828, 0.6223], ["O", 0.8907, 0.8747, 0.4466], ["O", 0.5305, 0.4976, 0.6764], ["O", 0.3447, 0.8448, 0.8919], ["Al", 0.6063, 0.0969, 0.6464], ["Al", 0.6055, 0.1281, 0.9258], ["O", 0.115, 0.199, 0.9016], ["O", 0.4232, 0.395, 0.6101], ["O", 0.1717, 0.6929, 0.6827], ["N", 0.8488, 0.3849, 0.6682], ["Sr", 0.2334, 0.4898, 0.701], ["N", 0.5016, 0.8925, 0.7368], ["Al", 0.8257, 0.0476, 0.6134], ["O", 0.6667, 0.68, 0.7478], ["O", 0.1945, 0.3721, 0.9573], ["Al", 0.9487, 0.8457, 0.9186], ["Al", 0.2475, 0.3018, 0.5202], ["Sr", 0.8804, 0.499, 0.8701], ["Sr", 0.6385, 0.3477, 0.592], ["N", 0.4022, 0.8746, 0.813], ["N", 0.0261, 0.4581, 0.8206], ["Al", 0.1671, 0.9284, 0.5897], ["O", 0.977, 0.6081, 0.6394], ["O", 0.3167, 0.1692, 0.528], ["O", 0.875, 0.0648, 0.7378], ["O", 0.2879, 0.5086, 0.8189], ["Sr", 0.8631, 0.7657, 0.6657], ["O", 0.9189, 0.3081, 0.4689], ["N", 0.3232, 0.9281, 0.9631], ["O", 0.4881, 0.1181, 0.4743], ["O", 0.1155, 0.1265, 0.9777], ["O", 0.6632, 0.3907, 0.8719], ["Al", 0.4201, 0.5153, 0.796], ["Al", 0.3667, 0.0482, 0.9251], ["O", 0.0354, 0.53, 0.5427], ["N", 0.8976, 0.9772, 0.6545], ["O", 0.6601, 0.2231, 0.8117], ["Al", 0.8917, 0.5586, 0.5412], ["O", 0.2952, 0.6186, 0.476], ["O", 0.0616, 0.5198, 0.905], ["O", 0.5651, 0.2693, 0.9392], ["Sr", 0.3033, 0.7491, 0.7559], ["N", 0.9539, 0.3431, 0.9517], ["Sr", 0.5232, 0.8294, 0.4997], ["Al", 0.5274, 0.7779, 0.8218], ["Al", 0.1034, 0.4486, 0.5814], ["O", 0.4055, 0.561, 0.7468], ["O", 0.6702, 0.5016, 0.9506], ["O", 0.6604, 0.0797, 0.4296], ["O", 0.3302, 0.8406, 0.5305], ["Al", 0.1927, 0.228, 0.9445], ["O", 0.455, 0.109, 0.7945], ["Al", 0.9783, 0.4555, 0.768], ["O", 0.0867, 0.5628, 0.9847], ["O", 0.9534, 0.7092, 0.9417], ["Al", 0.894, 0.4886, 0.6287], ["Al", 0.9187, 0.2752, 0.5721], ["Sr", 0.2062, 0.6788, 0.5427], ["O", 0.5567, 0.2104, 0.5419], ["O", 0.039, 0.1906, 0.6709], ["N", 0.5056, 0.6177, 0.826], ["O", 0.3311, 0.8696, 0.6818], ["N", 0.8902, 0.2823, 0.8621], ["Al", 0.614, 0.0735, 0.5541], ["O", 0.7444, 0.8735, 0.7122], ["Al", 0.1186, 0.6513, 0.6342], ["O", 0.5426, 0.9551, 0.647], ["O", 0.7019, 0.7452, 0.4741], ["N", 0.9242, 0.9138, 0.9733], ["Sr", 0.0376, 0.029, 0.7718], ["Al", 0.4441, 0.2209, 0.5082], ["N", 0.393, 0.3515, 0.7027], ["O", 0.7478, 0.5953, 0.6694], ["Sr", 0.772, 0.2357, 0.7349], ["Al", 0.3979, 0.8948, 0.5712], ["Al", 0.2335, 0.8483, 0.9286], ["Al", 0.0234, 0.211, 0.4873], ["Al", 0.0736, 0.8107, 0.8315], ["Al", 0.1482, 0.5449, 0.8053], ["O", 0.6251, 0.6597, 0.5405], ["O", 0.3307, 0.1774, 0.9484], ["O", 0.679, 0.0785, 0.6003], ["N", 0.8117, 0.508, 0.4934], ["O", 0.2015, 0.7061, 0.9272], ["Al", 0.7364, 0.2643, 0.8532], ["O", 0.8812, 0.9996, 0.569], ["O", 0.1392, 0.9625, 0.6818], ["N", 0.2007, 0.5436, 0.6102], ["N", 0.544, 0.5552, 0.4761], ["Al", 0.4523, 0.2086, 0.6997], ["O", 0.1119, 0.5189, 0.7548], ["O", 0.0854, 0.1731, 0.8248], ["Al", 0.0353, 0.0495, 0.6565], ["Al", 0.5052, 0.862, 0.9063], ["O", 0.3052, 0.9785, 0.5967], ["Al", 0.5967, 0.4033, 0.918], ["Sr", 0.8413, 0.8785, 0.5152], ["O", 0.699, 0.6239, 0.8849], ["Sr", 0.5961, 0.0238, 0.8356], ["O", 0.1596, 0.6974, 0.8153], ["O", 0.7202, 0.1026, 0.6775], ["O", 0.0132, 0.7596, 0.8767], ["Al", 0.5309, 0.2364, 0.783], ["Al", 0.7815, 0.4824, 0.7003], ["O", 0.0911, 0.0534, 0.6071], ["Al", 0.6802, 0.6099, 0.4943], ["O", 0.0505, 0.0775, 0.4688], ["Sr", 0.2494, 0.9991, 0.4948], ["Al", 0.0684, 0.6625, 0.9129], ["Sr", 0.311, 0.1838, 0.6096], ["O", 0.2906, 0.0598, 0.879], ["Al", 0.7954, 0.3488, 0.4975], ["Al", 0.4152, 0.9772, 0.7718], ["O", 0.56, 0.2058, 0.7348], ["Al", 0.6445, 0.826, 0.7464], ["O", 0.714, 0.0638, 0.9536], ["O", 0.8401, 0.9171, 0.8932], ["O", 0.2711, 0.9771, 0.7525], ["O", 0.9304, 0.1104, 0.9269], ["Al", 0.996, 0.2993, 0.8208], ["Al", 0.6391, 0.1257, 0.4777], ["Al", 0.724, 0.5593, 0.7655], ["O", 0.1058, 0.9503, 0.5426], ["O", 0.6464, 0.8497, 0.7976], ["O", 0.5157, 0.9669, 0.5549], ["O", 0.6918, 0.0344, 0.5123], ["N", 0.3921, 0.5581, 0.5492], ["Al", 0.0146, 0.0536, 0.562], ["O", 0.876, 0.19, 0.6115], ["O", 0.3913, 0.8875, 0.4481], ["Al", 0.9631, 0.2472, 0.9073], ["O", 0.8005, 0.3144, 0.5456], ["Al", 0.7318, 0.6628, 0.5799], ["Al", 0.8035, 0.0469, 0.9125], ["O", 0.7089, 0.1419, 0.8861], ["O", 0.7444, 0.5436, 0.8149], ["Sr", 0.7981, 0.7837, 0.8371]]}, "definitions": "The barrier for holes is the channel's valence edge less the insulator's, and that for electrons is the insulator's conduction edge less the channel's. By our own rule, the glass's valence edge passes over one filled level for every 20 anions, which in oxides usually puts it 0.2 to 0.7 eV under the highest, and with nitrogen can put it further. Its conduction edge passes over up to as many empty levels that are spread over fewer than ten atoms.", "run_times": ["r²SCAN and HSE06 on the channel's crystal in our DFT code (8 atoms): 28 s on 16 vCPUs (AMD EPYC).", "melt, quench and vibrations of the glass with PET-MAD, 6 runs (125 atoms): 2,870 to 3,798 s each on 4 vCPUs (AMD EPYC).", "r²SCAN relaxation of the glass in our DFT code, 6 runs (125 atoms): 158 to 760 s each on 16 vCPUs (AMD EPYC, Intel Xeon).", "levels of the glass in our DFT code, once with HSE06 and twice with dielectric-dependent PBE0, 6 runs (125 atoms): 199 to 516 s each on 16 vCPUs (AMD EPYC, Intel Xeon).", "melt and quench of the insulator on the channel with PET-MAD, 10 runs (269 atoms): 1,172 to 1,693 s each on 16 vCPUs (AMD EPYC, Intel Xeon).", "r²SCAN relaxation of the stack in our DFT code, 10 runs (269 atoms): 198 to 366 s each on 16 vCPUs (AMD EPYC, Intel Xeon)."]}